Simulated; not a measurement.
{"property": "XPS core-level shifts at a defect", "host": "zinc-blende InP", "formula": "InP", "space_group": "F-43m", "defect": "Ir on a site of In", "symbol": "Ir_In(+2)", "charge": 2, "series": ["Core-level shifts of the host's atoms around a guest on a site of In in zinc-blende InP"], "method": "Every value is calculated by DFT, and not measured, in the plane-wave PAW program VASP 6.6.1. The cell has 216 sites, on a lattice from r²SCAN in our DFT code, with one mean-value k-point, a cutoff of 320 eV and the PAW files In, Ir and P_GW. The In that gets a hole has In_d instead, whose d shell is in the valence, both with the hole and without, but not in the relaxation or the table of atoms. The start is the lowest state of this charge in an earlier search of many sites, shapes and spins, in r²SCAN and HSE06. Its relaxation is in the meta-GGA r²SCAN, as a closed shell. That state's bonds, charges and core levels are used to choose at most three atoms, within 5.5 Å of the defect. On that structure, r²SCAN, the screened hybrid HSE06 and the GGA PBEsol give each one's binding energy as the difference of two total energies (ΔSCF), without and with a whole core hole. Its electron leaves the cell, the valence electrons relax, and the atoms and the other core electrons are held. The hole has no spin, and there is no spin–orbit coupling. Such an energy holds a constant of the PAW file, so only its shift is given, from a reference in the same supercell. Our own code aligns each cell with the perfect one by its far atoms' core levels, and takes out the potential of a charged defect's images, as Kumagai and Oba's point charges (Phys. Rev. B 89, 195205) in the crystal's calculated static permittivity. Bader charges are from critic2, with the smooth valence density summed in the whole density's basins, so they can differ from all-electron ones. The warm-ups start from neutral atoms' density, which in a charged cell draws a harmless warning from VASP's mixer (BRMIX).", "definitions": "A positive shift is to a higher binding energy. It's that between two peaks of one sample, with one Fermi level, in the limit of few defects. A defect that moves the Fermi level also moves all the peaks together, which isn't counted. A charged defect's own potential is counted, with no screening by free carriers or by a nearby defect of the other sign. The initial-state part is from the Kohn–Sham core level in the ground state, and the screening part is the rest, which is negative where the electrons screen the hole better than at the reference. The final state is the one that an SCF with a closed shell reached, and there are no satellites, widths or intensities. Few atoms lie beside a dilute defect, so a shift doesn't show that its peak could be seen. A small v is a vacancy.", "lab_check": "This method missed its lab check, whose mark was a mean miss of 25%. On 36 shifts of a host's atom with one or two known bonds changed, r²SCAN's mean miss was 0.63 eV, or 56% of the measured shifts' mean size (59% in HSE06 and 52% in PBEsol). Of the 34 that were measured at 0.3 eV or more, it gave 33 the right sign and 1 almost no shift, but it gave the smaller shift of Si–H in silicon the wrong sign. All are lines of O, C, Si, Ge or As, so no metal's line was checked, and none was measured at a lone defect in a bulk crystal. They are of the same bond at a surface, at an interface or in a film, where its strain, screening and charge differ. Our shift was too large in 13 of the 14 where our defect was charged (mostly O–H), and too small in 15 of the 22 where it was neutral. On 6 shifts between two forms of a guest, mostly in heavily doped or implanted samples, r²SCAN's mean miss was 2.55 eV (89%), with every sign right. Most of that miss is from two shifts in SiO₂ between forms of opposite charge, which it made about 2.5 times too large.", "known_error": "In our tests in r²SCAN, a cell about twice as large moved 35 shifts at 16 charged defects by a mean 0.02 eV (1.5% of their mean size) and at most 0.08, and 12 shifts at 6 neutral ones by a mean 0.04 eV (6%) and at most 0.15, at a deep defect in silicon. A cutoff of 600 eV with harder PAW files for the light elements moved 20 shifts by a mean 0.01 eV (0.7%). Like atoms' core levels in the perfect cells differ by up to 0.04 eV, and mostly by under 0.01, so a shift of under 0.1 eV means little. Searching 47 defects again, with three times the random moves, found a state that was over 0.1 eV lower at 5 of their 154 stable charges (3%), all in oxides.", "notes": ["Ir's own line isn't given, as this defect is the reference for Ir's other forms in this crystal.", "With one k-point, atoms that should be alike beside a deep defect in silicon can differ in their places and shifts, and the most shifted of them is the one given. This host's narrow gap probably gives it the same error.", "In our tests on a few gas molecules, the frozen core of this PAW file for P made P 2p shifts about 8% larger than all-electron ΔSCF's in PySCF."], "lines": [{"line": "P 2p", "atom": "P2", "which": "the P whose bonds the defect changes most, or one of several such, which is on or near a site of its own, 2.3 Å from the nearest part of the defect", "neighbours_in_r²SCAN": "1 Ir at 2.27 Å and 3 In at 2.66 Å", "Bader_charge_in_r²SCAN_e": -0.45, "against": "the line of P in the perfect crystal", "note": "With the hole the lowest empty level lies only 0.14 eV in PBEsol above the highest filled one, at this k-point. So some charge may have fallen towards that hole, or another final state may lie close by, and this shift is less sure.", "shift_eV": {"r²SCAN": 1.04, "HSE06": 1.12, "PBEsol": 0.93}, "agreement_between_methods": "The three methods agree on the sign. They span 0.19 eV, or 18% of their mean size.", "parts_in_r²SCAN_eV": {"initial_state": 1.24, "screening": -0.2}, "alignment_and_images_included_in_r²SCAN_eV": 0.3, "reference_sites_in_r²SCAN": [{"neighbours": "4 In at 2.56 Å", "Bader_charge_e": -0.82}]}, {"line": "In 3d", "atom": "In6", "which": "of the In at and around the defect, the one with the largest initial-state shift, which is on or near a site of its own, 4.1 Å from the nearest part of the defect", "neighbours_in_r²SCAN": "4 P at 2.54 to 2.66 Å", "Bader_charge_in_r²SCAN_e": 0.81, "against": "the line of In in the perfect crystal", "shift_eV": {"r²SCAN": 0.4, "HSE06": 0.45, "PBEsol": 0.35}, "agreement_between_methods": "The three methods agree on the sign. They span 0.10 eV, or 25% of their mean size.", "parts_in_r²SCAN_eV": {"initial_state": 0.48, "screening": -0.08}, "alignment_and_images_included_in_r²SCAN_eV": 0.29, "reference_sites_in_r²SCAN": [{"neighbours": "4 P at 2.56 Å", "Bader_charge_e": 0.82}]}], "structure_in_r²SCAN": {"shape": "One Ir lies on a 4-fold site of In, with 4 P at 2.27 to 2.28 Å.", "largest_force_eV_per_Å": 0.02, "triplet_above_the_closed_shell_at_this_structure_and_k_point_eV": 0.66, "nearest_and_most_shifted_atoms": {"columns": "atom, x, y and z (Å from the defect's middle), Bader charge (e), and initial-state shift (eV; In 3d and P 2p) from its own site in the perfect crystal, or for one of the defect's own atoms from its reference. The initial-state shifts of In are rough here, with the d shell frozen, which has moved them by up to 0.6 eV, or more than their size", "rows": ["Ir1 0.000 0.000 0.000 -0.25 –", "P2 -1.310 1.312 -1.312 -0.45 +1.24", "P3 1.307 -1.305 -1.328 -0.46 +1.22", "P4 1.306 1.328 1.305 -0.46 +1.22", "P5 -1.328 -1.306 1.306 -0.47 +1.21", "In6 2.923 -2.922 0.027 +0.81 +0.52", "In7 0.027 -2.923 2.923 +0.81 +0.52", "In8 2.923 -0.027 2.923 +0.81 +0.52", "In9 -0.041 -2.926 -2.940 +0.81 +0.51", "In10 -0.042 2.940 2.927 +0.81 +0.51", "In11 -2.940 -2.927 -0.042 +0.81 +0.51", "In12 -2.940 0.042 2.927 +0.81 +0.51", "In13 2.928 2.941 -0.042 +0.81 +0.51", "In14 2.928 0.042 -2.940 +0.81 +0.51", "In15 -2.934 2.935 0.033 +0.81 +0.52", "In16 -2.934 -0.032 -2.935 +0.81 +0.52"]}, "primitive_cell_Å": ["2.9534 -2.9534 0.0000", "-2.9534 0.0000 -2.9533", "2.9534 2.9534 0.0000"], "supercell_matrix": [[-3, -6, -3], [-3, 0, 3], [-3, 0, -3]], "nearest_image_Å": 17.7}, "run_times": ["r²SCAN relaxation in VASP, with core levels and a triplet's single point (216 atoms): 1,222 s on 16 vCPUs (Intel Xeon).", "r²SCAN relaxation of the perfect cell in VASP, with core levels (216 atoms): 286 s on 16 vCPUs (Intel Xeon).", "r²SCAN single point in VASP, and its Bader charges in critic2, 2 runs (216 atoms): 322 to 446 s each on 16 vCPUs (AMD EPYC).", "r²SCAN single points without a core hole and with each, in VASP, from a semilocal warm-up, 4 runs (216 atoms): 606 to 1,244 s each on 16 vCPUs (AMD EPYC).", "HSE06 single point without a core hole, in VASP, from a semilocal warm-up, 4 runs (216 atoms): 1,994 to 2,700 s each on 16 vCPUs (AMD EPYC).", "HSE06 single point with a core hole, in VASP, from a semilocal warm-up, 4 runs (216 atoms): 2,287 to 2,878 s each on 16 vCPUs (AMD EPYC, Intel Xeon).", "PBEsol single points without a core hole and with each, in VASP, from a semilocal warm-up, 4 runs (216 atoms): 289 to 674 s each on 16 vCPUs (AMD EPYC).", "PBEsol single point without a core hole, in VASP, from a semilocal warm-up (216 atoms): 126 s on 16 vCPUs (Intel Xeon)."]}